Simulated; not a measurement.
{"material": "amorphous Si₅₆Al₄₄ oxide", "family": "silicate glasses and oxynitrides", "design": {"base": "Si", "second": "Al", "second_percent": 44, "third": null, "third_percent": 0, "fourth": null, "fourth_percent": 0, "nitrogen": 0}, "nominal_atomic_percent": {"Al": 15.83, "O": 64.03, "Si": 20.14}, "method": "One cell of this glass, which learned potentials quenched from the melt and DFT then relaxed. One cell's values scatter about the glass's. Springs kept the hot anions from pairing. So fast a quench leaves more disorder than a real glass has, and the composition may really crystallise or unmix. VASP then calculated the cells in r²SCAN+rVV10 at one k-point, without spin. A cell counts as relaxed if no force is over 0.15 eV/Å. A learned potential proposes how the ions follow a strain or a field, and directions in which it slides are pinned. That can leave one cell's modulus a fifth too high. The moduli are Voigt's averages, an upper bound. Neighbours are counted within 1.32 times the cation's usual distance to its three nearest anions, and their means are over the cations. The mean bond length averages each kind of bond's median. The formation energy is from the elements' crystals and molecules, whose runs had their own cutoff and k-meshes, with no correction. The electrons' responses are plain r²SCAN's. The spectrum is of independent electrons on a finer mesh, with the empty bands raised by HSE06's shift. Tauc's line is fitted where α is 30,000 to 200,000 per cm, and no gap is given where it ends well below the cells' lowest transitions. The index is at 633 nm, from ε∞ in a finite field, with that spectrum's dispersion.", "check_against_measurements": {"summary": "Against measurements on dense films and bulk glasses of oxides and oxynitrides, this method's mean error, and its root-mean-square error in a change, were: density 1% low and 5% (45 cases); Young's modulus 18% low and 21% (29 cases); index 1% high and 3% (34 cases); dielectric constant κ 3% low and 37% (76 cases); Tauc gap 13% low and 23% (31 cases, and 1 with no value). Over amorphous materials of all sorts, they were 1% high and 2% for 50 bond lengths, and 1% high and 13% for 53 coordination numbers. No formation energy or thermal conductivity was compared.", "properties": {"density": {"bar": "met", "least_change_taken_as_resolved": "12%"}, "Young's modulus": {"bar": "missed, with an error in a change of 21% (23% among films), against a bar of 11% and 64% for predicting no change", "least_change_taken_as_resolved": "26%"}, "refractive index": {"bar": "missed, with an error in a change of 4.1% among films, against a bar of 3.5% and 19% for predicting no change", "least_change_taken_as_resolved": "7%"}, "dielectric constant κ": {"bar": "missed, with an error in a change of 37% (45% among films), against a bar of 15% and 90% for predicting no change", "least_change_taken_as_resolved": "45%"}, "Tauc gap": {"bar": "missed, with an error in a change of 23%, against a bar of 9% and 39% for predicting no change", "least_change_taken_as_resolved": "26%"}, "mean bond length": {"bar": "missed, with an error in a change of 2.7% among films, against a bar of 2% and 22% for predicting no change", "least_change_taken_as_resolved": "4%"}, "mean coordination number": {"bar": "missed, with an error in a change of 13% (15% among films), against a bar of 10% and 69% for predicting no change", "least_change_taken_as_resolved": "17%"}}}, "atoms_in_the_cell": {"Al": 16, "O": 64, "Si": 20}, "density_g_per_cm3": 2.57, "youngs_modulus_gpa": 79.966, "mean_coordination": 4.167, "mean_bond_length_angstrom": 1.699, "formation_energy_ev_per_atom": -2.996, "static_dielectric_constant": 5.25, "refractive_index": 1.549, "tauc_gap_ev": 6.32, "bulk_modulus_gpa": 57.487, "shear_modulus_gpa": 31.529, "electronic_dielectric_constant": 2.37, "hse06_gap_between_levels_at_gamma_ev": 5.581, "failures": [], "structure_from_the_learned_potential": {"cubic_cell_side_angstrom": 10.963, "positions_angstrom": {"Al": [[10.789, 10.345, 9.991], [3.677, 2.585, 8.688], [7.665, 6.853, 2.823], [6.806, 7.698, 5.851], [1.84, 1.364, 10.406], [1.483, 4.031, 3.231], [4.788, 0.799, 4.391], [2.551, 4.348, 0.167], [4.688, 8.316, 8.666], [1.802, 0.988, 3.855], [5.252, 3.068, 6.541], [3.403, 1.9, 1.919], [8.298, 9.99, 9.074], [10.619, 0.262, 7.015], [10.192, 5.518, 10.241], [3.024, 6.459, 1.679]], "O": [[10.816, 4.404, 3.631], [7.016, 10.384, 0.914], [10.21, 3.899, 8.687], [6.308, 4.336, 6.07], [3.806, 5.715, 0.289], [1.831, 2.367, 2.764], [7.223, 3.155, 3.905], [4.497, 2.413, 5.044], [9.133, 10.678, 2.341], [9.138, 9.837, 10.713], [4.773, 0.498, 0.865], [3.817, 4.141, 9.532], [4.005, 8.469, 4.88], [6.307, 7.351, 4.122], [5.316, 9.494, 2.803], [3.47, 0.595, 3.26], [2.499, 4.233, 4.669], [0.197, 0.975, 10.448], [0.986, 4.726, 10.185], [3.319, 9.112, 7.559], [7.179, 3.083, 1.283], [9.893, 8.925, 4.15], [4.212, 7.028, 2.711], [4.821, 6.659, 9.028], [4.721, 10.774, 5.815], [10.849, 6.171, 5.592], [2.142, 4.914, 1.848], [1.132, 9.325, 9.31], [9.826, 10.592, 8.482], [2.457, 10.882, 0.375], [0.253, 6.844, 2.972], [6.219, 4.803, 10.397], [5.508, 8.407, 6.993], [10.664, 1.976, 7.188], [7.028, 5.639, 1.785], [6.871, 1.889, 6.214], [6.985, 0.032, 8.458], [8.189, 2.356, 8.386], [5.483, 2.297, 8.172], [1.246, 4.971, 7.538], [7.543, 9.198, 5.435], [3.548, 0.952, 9.416], [1.811, 2.619, 8.893], [4.56, 9.451, 9.981], [0.612, 10.827, 3.566], [9.687, 8.454, 6.715], [1.113, 10.276, 6.828], [6.155, 0.961, 3.039], [8.897, 3.62, 6.179], [10.096, 6.461, 8.267], [8.809, 6.194, 3.925], [1.369, 7.572, 7.31], [7.768, 6.644, 6.809], [8.106, 8.228, 1.845], [10.512, 6.838, 0.321], [4.78, 2.959, 2.352], [8.057, 8.29, 8.808], [2.731, 2.606, 0.404], [1.947, 7.635, 1.125], [9.467, 10.947, 5.764], [1.997, 1.675, 5.442], [3.522, 3.309, 7.011], [10.865, 9.078, 1.664], [8.772, 4.766, 10.838]], "Si": [[9.124, 9.417, 5.489], [10.379, 5.9, 4.022], [5.819, 10.729, 1.889], [0.893, 3.929, 8.722], [7.361, 4.609, 0.607], [8.835, 7.452, 7.684], [8.453, 9.668, 1.25], [4.927, 8.097, 3.578], [9.468, 2.932, 7.567], [6.342, 2.698, 2.604], [10.432, 9.925, 2.995], [6.915, 1.511, 7.879], [0.398, 7.53, 1.492], [3.86, 10.769, 10.573], [4.792, 5.389, 9.992], [4.334, 9.295, 6.225], [7.462, 3.369, 5.491], [1.583, 9.107, 7.792], [0.411, 6.308, 7.084], [2.928, 2.963, 5.501]]}}, "structure_relaxed_by_dft": {"cubic_cell_side_angstrom": 10.923, "positions_angstrom": {"Al": [[10.723, 10.312, 9.968], [3.672, 2.562, 8.659], [7.598, 6.815, 2.811], [6.781, 7.664, 5.82], [1.832, 1.337, 10.378], [1.453, 4.004, 3.215], [4.793, 0.826, 4.415], [2.56, 4.312, 0.161], [4.713, 8.291, 8.658], [1.808, 0.968, 3.858], [5.23, 3.106, 6.525], [3.414, 1.904, 1.932], [8.256, 9.95, 9.029], [10.597, 0.279, 6.993], [10.156, 5.453, 10.143], [2.994, 6.422, 1.66]], "O": [[10.742, 4.363, 3.613], [6.965, 10.367, 0.928], [10.174, 3.91, 8.687], [6.286, 4.373, 6.041], [3.845, 5.658, 0.331], [1.831, 2.346, 2.769], [7.224, 3.185, 3.886], [4.475, 2.442, 5.038], [9.097, 10.631, 2.336], [9.074, 9.806, 10.668], [4.722, 0.527, 0.908], [3.798, 4.117, 9.509], [3.977, 8.471, 4.906], [6.253, 7.314, 4.108], [5.288, 9.473, 2.827], [3.483, 0.605, 3.283], [2.452, 4.239, 4.659], [0.182, 0.983, 10.414], [1.017, 4.706, 10.127], [3.323, 9.089, 7.588], [7.162, 3.032, 1.261], [9.877, 8.877, 4.127], [4.117, 7.039, 2.732], [4.802, 6.631, 9.008], [4.726, 10.774, 5.848], [10.833, 6.174, 5.528], [2.117, 4.878, 1.832], [1.084, 9.267, 9.291], [9.778, 10.572, 8.445], [2.433, 10.788, 0.349], [0.216, 6.79, 2.887], [6.229, 4.751, 10.321], [5.512, 8.389, 6.987], [10.645, 1.998, 7.184], [6.988, 5.589, 1.766], [6.846, 1.92, 6.184], [6.943, 0.024, 8.403], [8.16, 2.352, 8.365], [5.463, 2.312, 8.142], [1.233, 4.922, 7.468], [7.522, 9.163, 5.396], [3.567, 0.936, 9.387], [1.815, 2.578, 8.859], [4.607, 9.412, 9.984], [0.654, 10.747, 3.515], [9.66, 8.434, 6.692], [1.127, 10.246, 6.819], [6.141, 0.98, 3.064], [8.878, 3.648, 6.176], [10.073, 6.426, 8.208], [8.746, 6.17, 3.919], [1.397, 7.532, 7.274], [7.749, 6.609, 6.768], [8.039, 8.193, 1.842], [10.431, 6.816, 0.226], [4.77, 2.983, 2.361], [8.021, 8.248, 8.777], [2.724, 2.572, 0.414], [1.918, 7.56, 1.025], [9.459, 10.922, 5.729], [1.983, 1.672, 5.442], [3.501, 3.326, 7.001], [10.811, 9.028, 1.61], [8.772, 4.692, 10.808]], "Si": [[9.104, 9.391, 5.455], [10.32, 5.873, 3.98], [5.783, 10.71, 1.917], [0.909, 3.894, 8.675], [7.35, 4.556, 0.591], [8.81, 7.42, 7.651], [8.396, 9.632, 1.245], [4.873, 8.081, 3.592], [9.435, 2.944, 7.558], [6.332, 2.708, 2.604], [10.408, 9.868, 2.957], [6.885, 1.512, 7.843], [0.369, 7.477, 1.405], [3.859, 10.717, 10.55], [4.794, 5.354, 9.964], [4.327, 9.291, 6.248], [7.446, 3.405, 5.472], [1.581, 9.065, 7.784], [0.425, 6.282, 7.025], [2.9, 2.976, 5.494]]}}, "run_times": ["melt and quench on the learned potential PET-MAD-S 1.6 (with VASP's single points, to correct its pressure), 6 runs (100 to 103 atoms): 3,738 to 7,213 s each on 4 vCPUs (AMD EPYC, Intel Xeon).", "r²SCAN+rVV10 relaxation in VASP, 6 runs (100 to 103 atoms): 244 to 468 s each on 16 vCPUs (AMD EPYC).", "r²SCAN response to a field in VASP, 4 runs (100 to 103 atoms): 892 to 1,540 s each on 16 vCPUs (AMD EPYC).", "r²SCAN response to a field in VASP (again, by damped steps, as the Born charges had missed their sum rule), 4 runs (100 to 103 atoms): 1,380 to 2,627 s each on 16 vCPUs (AMD EPYC, Intel Xeon).", "r²SCAN+rVV10 force constants in VASP, 4 runs (100 to 103 atoms): 452 to 737 s each on 16 vCPUs (AMD EPYC).", "r²SCAN+rVV10 elastic constants in VASP, 6 runs (100 to 103 atoms): 549 to 1,084 s each on 16 vCPUs (AMD EPYC, Intel Xeon).", "HSE06 levels in VASP, 4 runs (100 to 103 atoms): 92 to 136 s each on 16 vCPUs (AMD EPYC, Intel Xeon).", "r²SCAN optical spectrum in VASP, 4 runs (100 to 103 atoms): 300 to 641 s each on 16 vCPUs (Intel Xeon)."]}